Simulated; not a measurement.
{"fragment": "CH2OH", "formula": "CH3O", "covered_by": "CO*, 8 in the cell, or 7.1 a nm²", "face": "Mo(110)", "about": "Part of a network of reactions for the thermal atomic layer deposition of Mo on itself. The slab was cut from the crystal at rev-vdW-DF2's lattice (a = 3.149 Å), and is 6.7 Å thick, with its lowest 50% of atoms held. In rev-vdW-DF2's tests of this slab with Cl, CO and an adatom, a finer k-mesh than the energies' moved an energy of adsorption by up to 0.03 eV (1.5%), a wider cell (where the site was the same) by 0.02 eV (0.8%), and more held layers by 0.02 eV (0.9%), where the percentages are of those energies' mean size. ", "method": "Plane-wave PAW DFT in our DFT code. rev-vdW-DF2 made the structures and vibrations, from starts that learned potentials proposed, and r²SCAN+rVV10, optB88-vdW and RPBE are single points on those structures. optB88-vdW is close kin to rev-vdW-DF2, so their agreement shows little. RPBE has no dispersion, so it binds large fragments too weakly, to the slab and to each other. A star marks what is adsorbed. Energies are electronic, with no zero-point energy unless they say so. PET-MAD ran with D3 dispersion. The slab is Mo64, with its lowest 32 atoms held, in a cell of 1.12 nm² by 22.5 Å, with a dipole correction. Its k-mesh is 2×2 shifted for structures and 3×3 for energies, which are extrapolated from a Gaussian smearing of 0.2 eV. Each energy had a search for lower electronic states. rev-vdW-DF2's also tested for a magnet, and the other methods have spin only where it found one. In a bond or a structure the slab's atoms are marked (s) and the layer's (l), and z is from the slab's highest atom under the layer alone. Atoms count as bonded within 1.22 times the sum of their covalent radii plus 0.1 Å, and hollows of different stacking aren't told apart. Wavenumbers are with the slab held still, so by the reduced mass the stretch of a bond to one of its atoms is too low, by up to about half where that atom is much the lighter. The layer is held still too, so the stretch of a heavy atom's bond to one of its light atoms can be several times too low. The layer's copies are spectators, and whatever the equation names is added to them. Every structure has that same count, which stay whole on the slab but are arranged anew, and its energy is taken against the layer alone, as its own search arranged it, which needn't be the lowest way. What is added can squeeze the spectators into the rest of a small cell, which can cost more than on a wide face at this coverage. Only a metal atom that is added, bare or in a complex, may bond to spectators, and not if one of its ligands is their like. Any other bond to one counts as another species, and so as another step. Whether such a layer would form, or last at a process's temperature, isn't tested here.", "the_layer_alone_in_rev-vdW-DF2": {"copies_by_their_bonds": {"C to 3 Mo": 8}}, "known_errors": ["Against 9 binding energies of H, O and small molecules on Ru, Rh and Ir, derived from measurements, the mean absolute error was 0.33 eV (29% of the mean size) in rev-vdW-DF2, 0.49 (43%) in r²SCAN+rVV10, 0.33 (29%) in optB88-vdW and 0.29 (25%) in RPBE. In rev-vdW-DF2, all of them were too strong. RPBE's error is mostly that of NH₃ and two alkanes, which it binds too weakly or not at all. In rev-vdW-DF2, 7 differences between them of over 0.2 eV (0.61 on average) were 25% off, and 100% had the right sign. So rev-vdW-DF2 missed our pass mark (0.2 eV and 25%, with differences under 50% off and 85% right in sign). Trends between faces are barely tested. No measured case had a halogen, a precursor or a large ligand, or was on Mo or a compound.", "That check is of clean faces. Among spectators only two values were checked, water's binding among O on Ru and CO's barrier to burning among O on Rh (with 0.44 of a layer, against the measured 0.5), and the mean absolute error was 0.18 eV (20% of the mean size) in rev-vdW-DF2, 0.33 (37%) in r²SCAN+rVV10, 0.18 (21%) in optB88-vdW and 0.27 (30%) in RPBE. These are too few for a pass.", "A lower arrangement may exist. A fragment that is no step's reactant has seldom had such a start.", "Of 161 random states and tops on covered faces, a search twice as long from another seed found one lower by over 0.1 eV for 29 (18%), by 1.12 eV at most, and only a higher one for 25. It found one for 1 of the 2 that had none.", "In 14 random cases with no spin in the narrower cells, VASP's r²SCAN+rVV10 gave the saddles' heights over their two ends within 0.008 eV of this program's on average (1.0% of their mean size), and 0.04 eV at worst."], "search": "The learned potential PET-MAD relaxed 72 starts, and then 32 changes to the lowest. Some were set aside, as it bonded to a spectator (18 starts). Another learned potential relaxed the lowest again. DFT relaxed 5 of the proposed structures.", "reaction": "CH4(g) + H2O(g) → CH2OH* + 1.5 H2(g)", "its_energy_eV": {"covered": {"rev-vdW-DF2": 0.58, "r²SCAN+rVV10": 0.51, "optB88-vdW": 0.49, "RPBE": 1.73, "range": "1.24 eV, 150% of their mean size (0.09 eV without RPBE)", "signs": "agree"}, "clean": {"rev-vdW-DF2": 0.48, "r²SCAN+rVV10": 0.46, "optB88-vdW": 0.48, "RPBE": 1.33}}, "rise_from_the_clean_face_eV": {"rev-vdW-DF2": 0.1, "r²SCAN+rVV10": 0.04, "optB88-vdW": 0.01, "RPBE": 0.4, "range": "0.39 eV, 284% of their mean size (0.09 eV without RPBE)", "signs": "too near zero to tell"}, "in_rev-vdW-DF2": {"bonded": "C to 2 Mo; O to 1 Mo", "bonded_on_the_clean_face": "C to 2 Mo; O to 1 Mo", "bonds_to_the_slab_Å": {"C1–Mo(s)": [2.26, 2.45], "O4–Mo(s)": [2.22]}, "own_bonds_Å": {"C1–H2": 1.13, "C1–H3": 1.1, "C1–O4": 1.46, "O4–H5": 0.98}, "bader_charge_e": -0.38, "bader_charges_e": {"C1": 0.03, "H2": -0.0, "H3": 0.08, "O4": -1.09, "H5": 0.59}, "work_function_eV": {"the_layer_alone": 6.35, "with_it": 5.74}, "wavenumbers_cm-1": "162 185 261 298 375 458 524 874 1086 1125 1235 1361 2639 2957 3498", "to_the_nearest_spectators_Å": ["O4–C(l) 2.88", "O4–C(l) 3.03", "C1–C(l) 3.30"], "structure_Å": "C1 0.00 0.00 1.80; H2 0.27 -1.07 2.05; H3 -0.78 0.27 2.53; O4 1.17 0.85 2.00; H5 1.69 0.68 2.82; Mo(s) -0.77 0.91 -0.12; Mo(s) 0.16 -1.52 -0.11; Mo(s) 1.97 0.99 -0.06; C(l) 3.83 1.89 1.60; C(l) 3.08 -1.50 1.86; C(l) -2.52 2.09 1.35"}, "run_times": ["a search for a fragment's layers with the learned potential PET-MAD (104 atoms): 2,762 s on 16 vCPUs (AMD EPYC).", "anneals by molecular dynamics, and relaxations with a learned potential, and not DFT (80 atoms): 121 s on one shared H100.", "relaxations with a learned potential, and not DFT, 2 runs (80 to 85 atoms): 1 s each on one shared H100.", "rev-vdW-DF2 relaxation of a slab in our DFT code, 9 runs (80 to 85 atoms): 62 to 285 s each on 16 vCPUs (AMD EPYC, Intel Xeon).", "rev-vdW-DF2 single point on a slab in our DFT code, with a search for lower electronic states, 4 runs (80 to 85 atoms): 67 to 773 s each on 16 vCPUs (AMD EPYC, Intel Xeon).", "a search for a fragment's poses with the learned potential PET-MAD (69 atoms): 102 s on 16 vCPUs (AMD EPYC).", "a search for a fragment's poses among spectators with the learned potential PET-MAD (85 atoms): 303 s on 16 vCPUs (AMD EPYC).", "r²SCAN+rVV10 single point on a slab in our DFT code, with a search for lower electronic states, 2 runs (80 to 85 atoms): 118 to 221 s each on 16 vCPUs (AMD EPYC, Intel Xeon).", "optB88-vdW single point on a slab in our DFT code, with a search for lower electronic states, 2 runs (80 to 85 atoms): 43 to 63 s each on 16 vCPUs (AMD EPYC).", "RPBE single point on a slab in our DFT code, with a search for lower electronic states, 2 runs (80 to 85 atoms): 37 to 54 s each on 16 vCPUs (AMD EPYC).", "rev-vdW-DF2 force constants of an adsorbate by finite differences in our DFT code (85 atoms): 575 s on 16 vCPUs (Intel Xeon)."]}